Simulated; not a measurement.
{"material": "amorphous Sc₀.₉Mg₀.₁O₁.₄₅ on InP", "family": "amorphous insulators on silicon, germanium and other cubic channels", "design": {"channel": "InP", "host": "Sc", "guest": "Mg", "share": 0.1, "nitrogen": 0}, "what": "one periodic stack of amorphous Sc₀.₉Mg₀.₁O₁.₄₅ and InP(001), with two interfaces", "formula": "In48Mg6Sc54O99P40", "method": "A stack is periodic, with two abrupt interfaces on InP(001), and has no native oxide, interlayer, hydrogen or fixed charge. Both of the channel's faces end in In. The insulator has just enough extra anions to take the electrons of the faces' cut bonds. The insulator was melted and quenched between the faces by the learned potential PET-MAD, with every mass set to 25 u, under restraints that keep the channel whole, its back bonds free of anions, the anions apart and the film unpolarised. Then r²SCAN relaxed it for up to about eight steps at one k-point, with the channel's inner planes held, and lined up the two sides by the potentials at their atoms. The insulator's edges are medians over 6 cells of the glass alone, which PET-MAD quenched and r²SCAN relaxed. They are from PBE0 with 1/ε∞ of exact exchange, in one snapshot of PET-MAD's zero-point and 300 K vibrations. The channel's edges are HSE06's at r²SCAN's lattice, with the valence edge raised as spin–orbit coupling raises r²SCAN's. The code is our DFT code, but for the channel's lattice and spin–orbit shift and the glass's ε∞, which are VASP's.", "check_against_measurements": {"summary": "This method failed its check, against internal photoemission from one group on 12 channels and photoemission from seven groups on silicon. Between channels, a change in the insulator's conduction edge over the channel's valence edge was 0.68 eV off (root mean square), where 0.5 was allowed and predicting no change gives 0.70. A change of insulator was 0.69 eV off for electrons, against 0.64, and 0.87 for holes, against 0.92. Without silica, both were about twice as far off as predicting no change. Against internal photoemission, the conduction edges of insulators other than silica lay 0.5 eV too low on silicon, on average, and 0.5 eV too high on germanium. Barriers for holes were 0.7 eV too high on average, and Al₂O₃'s and HfO₂'s on silicon 0.9 to 2.3 eV too high. Nine of the alloy channels weren't compared, SiGe among them. The channel's gap, which the barrier for electrons subtracts, is unchecked, as are the density, the permittivity and the bonds.", "properties": {}}, "caveats": ["The potential feels no long-range field, and it sets where the ions near the interface end up, and so the interface's dipole. Melting eight pairs again in r²SCAN moved their mean barriers by up to 0.7 eV, and the standard errors leave that out.", "A stack has a gap if r²SCAN gives it over 0.3 eV at its one k-point. The others are averaged in, and the mean is unsound if they are the majority.", "By our own rule, a cell is partly crystallised if its cations' strongest Bragg peak is over half a perfect crystal's. Glassy ones have 0.15 to 0.4 of it, and some lie between.", "The hybrid's gaps of these glasses can miss those of real films by about 2 eV either way. Silica's is 9.9 eV against a measured 8.9 (Afanas'ev and Stesmans, 2000)."], "this_stack": {"electron_barrier_ev": 2.807, "hole_barrier_ev": 1.828, "r2scan_gap_at_one_k_point_ev": 1.627}, "mean_of_all_stacks": {"electron_barrier_ev": 2.649, "hole_barrier_ev": 1.986, "percent_with_a_gap": 100.0}, "partly_crystallised": false, "strongest_bragg_peak_of_the_cations": 0.177, "mean_atom_of_the_channel_faces": {"bonds_to_insulator_anions": 2.312, "bonds_to_insulator_cations": 0.375, "bonds_along_the_face": 0.0, "share_with_under_four_bonds": 0.0}, "largest_force_left_ev_angstrom": 0.082, "quench_ps": 13.8, "structure_from_learned_potential": {"lattice_angstrom": [[11.81, 0.0, 0.0], [0.0, 11.81, 0.0], [0.0, 0.0, 32.343]], "sites_fractional": [["In", 0.9881, 0.0634, 0.466], ["In", 0.2475, 0.2451, 0.4594], ["In", 0.0364, 0.5395, 0.4688], ["In", 0.2364, 0.77, 0.4503], ["In", 0.5227, 0.9918, 0.4585], ["In", 0.7092, 0.2468, 0.4538], ["In", 0.4916, 0.5202, 0.4593], ["In", 0.7588, 0.7124, 0.458], ["P", 0.1283, 0.3836, 0.4176], ["P", 0.3803, 0.1161, 0.4141], ["P", 0.1024, 0.8948, 0.4118], ["P", 0.3668, 0.6353, 0.411], ["P", 0.6054, 0.3872, 0.4083], ["P", 0.8588, 0.138, 0.4115], ["P", 0.6417, 0.8607, 0.4135], ["P", 0.8917, 0.6079, 0.4113], ["In", 0.0021, 0.2573, 0.3672], ["In", 0.2471, 0.9995, 0.3669], ["In", 0.0014, 0.7519, 0.366], ["In", 0.2487, 0.4988, 0.3657], ["In", 0.4943, 0.2455, 0.3654], ["In", 0.7514, 0.9973, 0.3652], ["In", 0.5027, 0.7522, 0.3652], ["In", 0.7497, 0.496, 0.3654], ["P", 0.125, 0.125, 0.3195], ["P", 0.375, 0.375, 0.3195], ["P", 0.125, 0.625, 0.3195], ["P", 0.375, 0.875, 0.3195], ["P", 0.625, 0.125, 0.3195], ["P", 0.875, 0.375, 0.3195], ["P", 0.625, 0.625, 0.3195], ["P", 0.875, 0.875, 0.3195], ["In", 0.0, 0.0, 0.2739], ["In", 0.25, 0.25, 0.2739], ["In", 0.0, 0.5, 0.2739], ["In", 0.25, 0.75, 0.2739], ["In", 0.5, 0.0, 0.2739], ["In", 0.75, 0.25, 0.2739], ["In", 0.5, 0.5, 0.2739], ["In", 0.75, 0.75, 0.2739], ["P", 0.125, 0.375, 0.2282], ["P", 0.375, 0.125, 0.2282], ["P", 0.125, 0.875, 0.2282], ["P", 0.375, 0.625, 0.2282], ["P", 0.625, 0.375, 0.2282], ["P", 0.875, 0.125, 0.2282], ["P", 0.625, 0.875, 0.2282], ["P", 0.875, 0.625, 0.2282], ["In", 0.0, 0.25, 0.1826], ["In", 0.25, 0.0, 0.1826], ["In", 0.0, 0.75, 0.1826], ["In", 0.25, 0.5, 0.1826], ["In", 0.5, 0.25, 0.1826], ["In", 0.75, 0.0, 0.1826], ["In", 0.5, 0.75, 0.1826], ["In", 0.75, 0.5, 0.1826], ["P", 0.125, 0.125, 0.1369], ["P", 0.375, 0.375, 0.1369], ["P", 0.125, 0.625, 0.1369], ["P", 0.375, 0.875, 0.1369], ["P", 0.625, 0.125, 0.1369], ["P", 0.875, 0.375, 0.1369], ["P", 0.625, 0.625, 0.1369], ["P", 0.875, 0.875, 0.1369], ["In", 0.0043, 0.9982, 0.0899], ["In", 0.2491, 0.254, 0.0921], ["In", 0.0044, 0.4976, 0.0918], ["In", 0.2578, 0.748, 0.0869], ["In", 0.4996, 0.9949, 0.091], ["In", 0.7594, 0.2443, 0.0929], ["In", 0.4991, 0.5012, 0.0883], ["In", 0.7547, 0.7448, 0.0925], ["P", 0.1439, 0.3933, 0.0466], ["P", 0.3694, 0.1235, 0.0472], ["P", 0.1297, 0.8771, 0.0404], ["P", 0.3835, 0.6237, 0.0345], ["P", 0.6417, 0.3734, 0.0472], ["P", 0.8933, 0.1394, 0.0446], ["P", 0.6281, 0.861, 0.0452], ["P", 0.882, 0.6252, 0.0454], ["In", 0.0243, 0.2799, 0.9969], ["In", 0.2264, 0.0316, 0.995], ["In", 0.017, 0.7319, 0.9983], ["In", 0.2432, 0.5103, 0.9817], ["In", 0.5279, 0.2236, 0.0111], ["In", 0.7614, 0.9987, 0.0122], ["In", 0.5512, 0.7154, 0.9899], ["In", 0.779, 0.4849, 0.9994], ["Sc", 0.1508, 0.2321, 0.9111], ["O", 0.9066, 0.6193, 0.7891], ["Sc", 0.1169, 0.4504, 0.8311], ["Sc", 0.3166, 0.5995, 0.7859], ["O", 0.4171, 0.6135, 0.8358], ["O", 0.0121, 0.0646, 0.6295], ["O", 0.9282, 0.8685, 0.7815], ["O", 0.1574, 0.102, 0.4766], ["Sc", 0.0375, 0.8824, 0.7111], ["O", 0.9167, 0.1063, 0.8247], ["O", 0.6152, 0.1628, 0.7169], ["O", 0.5874, 0.7438, 0.6403], ["O", 0.9431, 0.2684, 0.5914], ["O", 0.0916, 0.2219, 0.7111], ["Sc", 0.5527, 0.326, 0.6123], ["O", 0.5766, 0.9577, 0.5938], ["Sc", 0.6921, 0.8292, 0.6019], ["Sc", 0.4759, 0.2258, 0.5239], ["O", 0.7045, 0.6965, 0.8499], ["Mg", 0.4689, 0.2348, 0.9015], ["O", 0.0406, 0.4711, 0.7297], ["O", 0.3592, 0.9877, 0.7441], ["Sc", 0.6614, 0.8293, 0.8823], ["Sc", 0.9048, 0.3382, 0.5355], ["Sc", 0.4811, 0.0906, 0.6978], ["O", 0.0832, 0.033, 0.7689], ["Sc", 0.6194, 0.3941, 0.8326], ["O", 0.8455, 0.1923, 0.7456], ["Sc", 0.3745, 0.4596, 0.5513], ["O", 0.7001, 0.0421, 0.7842], ["O", 0.636, 0.6013, 0.4892], ["Sc", 0.658, 0.4574, 0.5319], ["O", 0.9081, 0.3204, 0.6743], ["O", 0.5693, 0.826, 0.9375], ["Sc", 0.8633, 0.0299, 0.7675], ["Sc", 0.7463, 0.2474, 0.6853], ["O", 0.5445, 0.5314, 0.6841], ["Sc", 0.6203, 0.0538, 0.8373], ["O", 0.2438, 0.5605, 0.57], ["O", 0.5501, 0.4871, 0.5836], ["Sc", 0.3463, 0.4988, 0.8721], ["O", 0.5071, 0.399, 0.8796], ["Sc", 0.2787, 0.7149, 0.5459], ["O", 0.8682, 0.1712, 0.9011], ["O", 0.3773, 0.5222, 0.9365], ["O", 0.8732, 0.7159, 0.506], ["O", 0.8136, 0.9846, 0.953], ["O", 0.1592, 0.8363, 0.5669], ["O", 0.8062, 0.4664, 0.5659], ["Sc", 0.1591, 0.9481, 0.6205], ["O", 0.368, 0.0903, 0.5351], ["Sc", 0.9686, 0.0878, 0.5649], ["O", 0.3003, 0.857, 0.5024], ["O", 0.0304, 0.3416, 0.8798], ["O", 0.7615, 0.353, 0.4999], ["Sc", 0.361, 0.3213, 0.7708], ["O", 0.7548, 0.108, 0.648], ["O", 0.0129, 0.9519, 0.5168], ["O", 0.1512, 0.6014, 0.8042], ["O", 0.7507, 0.9754, 0.8744], ["Sc", 0.8734, 0.9775, 0.6485], ["Sc", 0.0333, 0.4718, 0.9223], ["O", 0.0263, 0.5224, 0.6355], ["O", 0.4024, 0.755, 0.7693], ["Sc", 0.5847, 0.4617, 0.7399], ["Sc", 0.9646, 0.3182, 0.7349], ["Sc", 0.539, 0.7183, 0.5292], ["O", 0.6067, 0.2267, 0.5667], ["O", 0.1454, 0.0769, 0.569], ["Sc", 0.8385, 0.7446, 0.7576], ["Sc", 0.3811, 0.5743, 0.6908], ["O", 0.2137, 0.6088, 0.7171], ["O", 0.1081, 0.6147, 0.959], ["O", 0.9711, 0.6862, 0.581], ["Mg", 0.6406, 0.814, 0.6935], ["O", 0.4826, 0.204, 0.6494], ["Sc", 0.33, 0.2849, 0.6543], ["Sc", 0.0348, 0.2229, 0.6466], ["O", 0.0257, 0.8701, 0.8633], ["O", 0.1148, 0.1111, 0.8644], ["O", 0.8197, 0.9885, 0.5826], ["Sc", 0.9355, 0.0186, 0.8767], ["Sc", 0.854, 0.4324, 0.6277], ["Sc", 0.9289, 0.6985, 0.646], ["O", 0.1906, 0.2454, 0.6261], ["Sc", 0.1379, 0.491, 0.6806], ["O", 0.3996, 0.487, 0.747], ["O", 0.309, 0.218, 0.8902], ["O", 0.1891, 0.9602, 0.6903], ["O", 0.6181, 0.0883, 0.9824], ["Sc", 0.297, 0.8345, 0.7218], ["O", 0.4249, 0.7724, 0.5732], ["Sc", 0.065, 0.6299, 0.7527], ["Sc", 0.1935, 0.9862, 0.521], ["O", 0.3495, 0.9908, 0.9538], ["Sc", 0.434, 0.9456, 0.557], ["O", 0.5835, 0.1463, 0.483], ["O", 0.2619, 0.9346, 0.8263], ["Mg", 0.6273, 0.5803, 0.6327], ["Sc", 0.4453, 0.8426, 0.6379], ["Sc", 0.0413, 0.7315, 0.9004], ["Sc", 0.6811, 0.2152, 0.7688], ["Sc", 0.5279, 0.4585, 0.9391], ["Sc", 0.6845, 0.0904, 0.5941], ["Mg", 0.83, 0.6306, 0.5574], ["O", 0.9544, 0.7163, 0.7113], ["O", 0.3869, 0.3183, 0.5887], ["O", 0.9592, 0.7926, 0.9438], ["O", 0.9527, 0.5939, 0.8836], ["O", 0.7815, 0.4245, 0.8533], ["Sc", 0.5065, 0.9861, 0.9471], ["Sc", 0.0151, 0.784, 0.5318], ["Sc", 0.0993, 0.8917, 0.8057], ["O", 0.791, 0.8255, 0.6522], ["Sc", 0.2147, 0.1009, 0.7312], ["O", 0.3565, 0.7429, 0.6747], ["Sc", 0.8716, 0.276, 0.8522], ["O", 0.5618, 0.0907, 0.9014], ["Sc", 0.0724, 0.1696, 0.8073], ["O", 0.9324, 0.1773, 0.514], ["O", 0.1285, 0.6823, 0.4955], ["O", 0.5082, 0.394, 0.5072], ["Sc", 0.4111, 0.9186, 0.7995], ["O", 0.5371, 0.881, 0.5094], ["O", 0.6881, 0.2289, 0.8348], ["O", 0.4525, 0.0745, 0.8242], ["O", 0.0191, 0.4629, 0.5256], ["O", 0.1793, 0.5148, 0.8835], ["O", 0.3419, 0.2176, 0.7155], ["O", 0.7011, 0.3585, 0.6407], ["O", 0.5563, 0.8653, 0.8352], ["O", 0.4076, 0.6094, 0.5136], ["O", 0.5068, 0.3022, 0.9553], ["O", 0.6397, 0.5679, 0.9673], ["O", 0.5216, 0.9307, 0.6839], ["O", 0.0246, 0.8494, 0.6484], ["Mg", 0.2568, 0.2085, 0.5686], ["O", 0.6817, 0.7026, 0.5631], ["O", 0.1158, 0.1449, 0.965], ["O", 0.7972, 0.5896, 0.6378], ["Sc", 0.292, 0.1011, 0.8442], ["O", 0.1498, 0.3707, 0.9521], ["O", 0.6255, 0.5371, 0.7946], ["Sc", 0.5723, 0.6998, 0.8023], ["O", 0.3316, 0.953, 0.6117], ["O", 0.2835, 0.421, 0.8164], ["Sc", 0.8287, 0.5826, 0.8415], ["O", 0.7165, 0.3638, 0.7345], ["O", 0.2976, 0.4477, 0.6641], ["O", 0.2439, 0.1904, 0.7928], ["O", 0.528, 0.3233, 0.7827], ["Mg", 0.079, 0.5462, 0.5769], ["O", 0.1472, 0.8027, 0.7545], ["O", 0.6688, 0.753, 0.7506], ["O", 0.8971, 0.9757, 0.7092], ["O", 0.913, 0.4069, 0.9676], ["O", 0.3021, 0.3074, 0.5164], ["Sc", 0.732, 0.0974, 0.9245], ["O", 0.0013, 0.3236, 0.8005]]}, "structure_after_r2scan": {"lattice_angstrom": [[11.81, 0.0, 0.0], [0.0, 11.81, 0.0], [0.0, 0.0, 32.343]], "sites_fractional": [["In", 0.9728, 0.0634, 0.4662], ["In", 0.2322, 0.2436, 0.4595], ["In", 0.0012, 0.5565, 0.4739], ["In", 0.2258, 0.7687, 0.4519], ["In", 0.5121, 0.9896, 0.4584], ["In", 0.6977, 0.2429, 0.4537], ["In", 0.4762, 0.5173, 0.4592], ["In", 0.7443, 0.7014, 0.4587], ["P", 0.1155, 0.3873, 0.4191], ["P", 0.3715, 0.1155, 0.4148], ["P", 0.0952, 0.8942, 0.4118], ["P", 0.3579, 0.6367, 0.4108], ["P", 0.5967, 0.3862, 0.4085], ["P", 0.8502, 0.1393, 0.4106], ["P", 0.6366, 0.8597, 0.4147], ["P", 0.8805, 0.6083, 0.4093], ["In", 0.0015, 0.2576, 0.3682], ["In", 0.243, 0.996, 0.3673], ["In", 0.9988, 0.7499, 0.3659], ["In", 0.2426, 0.4938, 0.3667], ["In", 0.4899, 0.2416, 0.3657], ["In", 0.7479, 0.9935, 0.3656], ["In", 0.4997, 0.75, 0.3659], ["In", 0.7433, 0.49, 0.3652], ["P", 0.125, 0.125, 0.3195], ["P", 0.375, 0.375, 0.3195], ["P", 0.125, 0.625, 0.3195], ["P", 0.375, 0.875, 0.3195], ["P", 0.625, 0.125, 0.3195], ["P", 0.875, 0.375, 0.3195], ["P", 0.625, 0.625, 0.3195], ["P", 0.875, 0.875, 0.3195], ["In", 0.0, 0.0, 0.2739], ["In", 0.25, 0.25, 0.2739], ["In", 0.0, 0.5, 0.2739], ["In", 0.25, 0.75, 0.2739], ["In", 0.5, 0.0, 0.2739], ["In", 0.75, 0.25, 0.2739], ["In", 0.5, 0.5, 0.2739], ["In", 0.75, 0.75, 0.2739], ["P", 0.125, 0.375, 0.2282], ["P", 0.375, 0.125, 0.2282], ["P", 0.125, 0.875, 0.2282], ["P", 0.375, 0.625, 0.2282], ["P", 0.625, 0.375, 0.2282], ["P", 0.875, 0.125, 0.2282], ["P", 0.625, 0.875, 0.2282], ["P", 0.875, 0.625, 0.2282], ["In", 0.0, 0.25, 0.1826], ["In", 0.25, 0.0, 0.1826], ["In", 0.0, 0.75, 0.1826], ["In", 0.25, 0.5, 0.1826], ["In", 0.5, 0.25, 0.1826], ["In", 0.75, 0.0, 0.1826], ["In", 0.5, 0.75, 0.1826], ["In", 0.75, 0.5, 0.1826], ["P", 0.125, 0.125, 0.1369], ["P", 0.375, 0.375, 0.1369], ["P", 0.125, 0.625, 0.1369], ["P", 0.375, 0.875, 0.1369], ["P", 0.625, 0.125, 0.1369], ["P", 0.875, 0.375, 0.1369], ["P", 0.625, 0.625, 0.1369], ["P", 0.875, 0.875, 0.1369], ["In", 0.0023, 0.9994, 0.0901], ["In", 0.2508, 0.2524, 0.0916], ["In", 0.0043, 0.4963, 0.0923], ["In", 0.2583, 0.7478, 0.0874], ["In", 0.5018, 0.9935, 0.0897], ["In", 0.7585, 0.2437, 0.0925], ["In", 0.4964, 0.5023, 0.0881], ["In", 0.7523, 0.7473, 0.0922], ["P", 0.1432, 0.3932, 0.0467], ["P", 0.3685, 0.12, 0.0453], ["P", 0.1291, 0.8781, 0.0418], ["P", 0.3787, 0.6247, 0.0345], ["P", 0.6379, 0.3722, 0.0472], ["P", 0.8905, 0.1374, 0.0434], ["P", 0.636, 0.8655, 0.0416], ["P", 0.876, 0.6203, 0.0473], ["In", 0.015, 0.2847, 0.9983], ["In", 0.2155, 0.0341, 0.9945], ["In", 0.0119, 0.7303, 0.0029], ["In", 0.2294, 0.5134, 0.9815], ["In", 0.5288, 0.2216, 0.0095], ["In", 0.7721, 0.9966, 0.0029], ["In", 0.5443, 0.7196, 0.9905], ["In", 0.7687, 0.4881, 0.9993], ["Sc", 0.1337, 0.2391, 0.9123], ["O", 0.8842, 0.6218, 0.7914], ["Sc", 0.0988, 0.4434, 0.8314], ["Sc", 0.2917, 0.5927, 0.7861], ["O", 0.393, 0.6121, 0.8356], ["O", 0.9901, 0.0619, 0.6294], ["O", 0.9011, 0.8681, 0.7822], ["O", 0.1425, 0.1003, 0.4766], ["Sc", 0.0088, 0.8814, 0.7129], ["O", 0.8949, 0.1019, 0.8287], ["O", 0.5928, 0.156, 0.7168], ["O", 0.5661, 0.7431, 0.639], ["O", 0.923, 0.2642, 0.5917], ["O", 0.0711, 0.2194, 0.7105], ["Sc", 0.5283, 0.3277, 0.6134], ["O", 0.5555, 0.9607, 0.5923], ["Sc", 0.6706, 0.8329, 0.6011], ["Sc", 0.4587, 0.223, 0.5226], ["O", 0.6802, 0.6957, 0.8467], ["Mg", 0.4475, 0.2427, 0.9021], ["O", 0.0142, 0.4698, 0.7314], ["O", 0.3306, 0.9802, 0.7441], ["Sc", 0.6306, 0.8261, 0.8798], ["Sc", 0.8893, 0.3366, 0.5359], ["Sc", 0.4563, 0.0889, 0.6977], ["O", 0.0545, 0.0323, 0.7705], ["Sc", 0.5953, 0.3973, 0.831], ["O", 0.8217, 0.1947, 0.7483], ["Sc", 0.3538, 0.4572, 0.5508], ["O", 0.6759, 0.0417, 0.7852], ["O", 0.6198, 0.5959, 0.4897], ["Sc", 0.6397, 0.448, 0.5323], ["O", 0.8854, 0.317, 0.6752], ["O", 0.5508, 0.8283, 0.9371], ["Sc", 0.8401, 0.0315, 0.7701], ["Sc", 0.7228, 0.2456, 0.6858], ["O", 0.5132, 0.524, 0.6817], ["Sc", 0.59, 0.0521, 0.837], ["O", 0.2239, 0.5591, 0.5705], ["O", 0.5311, 0.4871, 0.5825], ["Sc", 0.3268, 0.4974, 0.8725], ["O", 0.4884, 0.403, 0.8798], ["Sc", 0.26, 0.7122, 0.5466], ["O", 0.836, 0.1908, 0.9002], ["O", 0.3612, 0.5222, 0.9367], ["O", 0.8703, 0.6837, 0.504], ["O", 0.8294, 0.0086, 0.9434], ["O", 0.1378, 0.8328, 0.5678], ["O", 0.7868, 0.4606, 0.5664], ["Sc", 0.1362, 0.9461, 0.6216], ["O", 0.3495, 0.0894, 0.5355], ["Sc", 0.9484, 0.0865, 0.5653], ["O", 0.2844, 0.8571, 0.5044], ["O", 0.011, 0.3456, 0.8801], ["O", 0.7471, 0.3498, 0.4996], ["Sc", 0.336, 0.3147, 0.7712], ["O", 0.731, 0.1075, 0.6476], ["O", 0.9932, 0.9481, 0.5162], ["O", 0.1276, 0.5943, 0.8043], ["O", 0.7094, 0.9749, 0.876], ["Sc", 0.8496, 0.9787, 0.6494], ["Sc", 0.0168, 0.4762, 0.9221], ["O", 0.9998, 0.5182, 0.6362], ["O", 0.3741, 0.7496, 0.7688], ["Sc", 0.5528, 0.4559, 0.7383], ["Sc", 0.9454, 0.3127, 0.7357], ["Sc", 0.5213, 0.7155, 0.5287], ["O", 0.5844, 0.2313, 0.5666], ["O", 0.1247, 0.0737, 0.569], ["Sc", 0.8103, 0.7429, 0.7595], ["Sc", 0.3516, 0.5713, 0.6903], ["O", 0.1865, 0.6129, 0.7174], ["O", 0.0961, 0.6221, 0.9592], ["O", 0.9496, 0.6871, 0.5827], ["Mg", 0.6174, 0.8159, 0.6927], ["O", 0.4588, 0.2048, 0.6501], ["Sc", 0.3047, 0.2838, 0.6553], ["Sc", 0.0135, 0.2198, 0.6468], ["O", 0.9989, 0.8753, 0.8681], ["O", 0.0906, 0.1114, 0.8696], ["O", 0.7975, 0.9886, 0.5827], ["Sc", 0.9245, 0.0287, 0.8857], ["Sc", 0.8312, 0.4303, 0.6284], ["Sc", 0.9016, 0.701, 0.6471], ["O", 0.1708, 0.234, 0.6263], ["Sc", 0.1087, 0.4926, 0.6823], ["O", 0.3696, 0.4799, 0.7457], ["O", 0.2892, 0.2247, 0.8895], ["O", 0.1617, 0.956, 0.6913], ["O", 0.6169, 0.0846, 0.9786], ["Sc", 0.2663, 0.8265, 0.7221], ["O", 0.4083, 0.7697, 0.5731], ["Sc", 0.0374, 0.6293, 0.7545], ["Sc", 0.1749, 0.985, 0.5213], ["O", 0.3302, 0.9911, 0.9505], ["Sc", 0.4134, 0.9421, 0.5561], ["O", 0.5716, 0.1435, 0.4834], ["O", 0.2306, 0.9352, 0.8276], ["Mg", 0.6022, 0.5792, 0.633], ["Sc", 0.4216, 0.8391, 0.6376], ["Sc", 0.0137, 0.7414, 0.9072], ["Sc", 0.6536, 0.2134, 0.7687], ["Sc", 0.5137, 0.4628, 0.939], ["Sc", 0.6631, 0.0926, 0.5933], ["Mg", 0.8105, 0.625, 0.5598], ["O", 0.9248, 0.7158, 0.7127], ["O", 0.3627, 0.3229, 0.5908], ["O", 0.9383, 0.8014, 0.9527], ["O", 0.9275, 0.6038, 0.8893], ["O", 0.7577, 0.4299, 0.8504], ["Sc", 0.4882, 0.9886, 0.9461], ["Sc", 0.9992, 0.7823, 0.5338], ["Sc", 0.0675, 0.8904, 0.808], ["O", 0.7676, 0.8266, 0.6523], ["Sc", 0.1897, 0.0954, 0.7329], ["O", 0.3324, 0.7399, 0.6744], ["Sc", 0.8445, 0.2786, 0.8495], ["O", 0.5323, 0.0979, 0.9007], ["Sc", 0.0483, 0.1645, 0.811], ["O", 0.916, 0.1756, 0.514], ["O", 0.1152, 0.6862, 0.4972], ["O", 0.4891, 0.3906, 0.5062], ["Sc", 0.3786, 0.9136, 0.7995], ["O", 0.5173, 0.8776, 0.5084], ["O", 0.6627, 0.2308, 0.8345], ["O", 0.4235, 0.0697, 0.823], ["O", 0.0024, 0.4625, 0.5276], ["O", 0.1599, 0.5129, 0.8834], ["O", 0.3178, 0.2118, 0.7165], ["O", 0.6783, 0.3565, 0.6412], ["O", 0.525, 0.862, 0.8337], ["O", 0.388, 0.6075, 0.5133], ["O", 0.4981, 0.3055, 0.9553], ["O", 0.6278, 0.5703, 0.9671], ["O", 0.4982, 0.9307, 0.6823], ["O", 0.9991, 0.8483, 0.6497], ["Mg", 0.2398, 0.2039, 0.5693], ["O", 0.6701, 0.713, 0.5597], ["O", 0.1043, 0.1485, 0.9659], ["O", 0.7721, 0.5895, 0.6354], ["Sc", 0.2692, 0.0983, 0.8464], ["O", 0.1338, 0.3759, 0.9525], ["O", 0.5905, 0.5356, 0.7915], ["Sc", 0.5436, 0.6983, 0.8002], ["O", 0.308, 0.9486, 0.6108], ["O", 0.2644, 0.4176, 0.8169], ["Sc", 0.8107, 0.5875, 0.8446], ["O", 0.6858, 0.3601, 0.7337], ["O", 0.264, 0.4452, 0.6651], ["O", 0.2187, 0.1858, 0.7947], ["O", 0.5018, 0.3189, 0.7823], ["Mg", 0.0592, 0.5447, 0.5789], ["O", 0.117, 0.8014, 0.7568], ["O", 0.6423, 0.7521, 0.7493], ["O", 0.8733, 0.9806, 0.7103], ["O", 0.9029, 0.4097, 0.9689], ["O", 0.2854, 0.3044, 0.5171], ["Sc", 0.7067, 0.1046, 0.9201], ["O", 0.9823, 0.3183, 0.801]]}, "definitions": "The barrier for holes is the channel's valence edge less the insulator's, and that for electrons is the insulator's conduction edge less the channel's. By our own rule, the glass's valence edge passes over one filled level for every 20 anions, which in oxides usually puts it 0.2 to 0.7 eV under the highest, and with nitrogen can put it further. Its conduction edge passes over up to as many empty levels that are spread over fewer than ten atoms.", "run_times": ["r²SCAN and HSE06 on the channel's crystal in our DFT code (8 atoms): 28 s on 16 vCPUs (AMD EPYC).", "melt, quench and vibrations of the glass with PET-MAD, 6 runs (108 atoms): 917 to 2,908 s each on 4 vCPUs (AMD EPYC, Intel Xeon).", "r²SCAN relaxation of the glass in our DFT code, 6 runs (108 atoms): 104 to 347 s each on 16 vCPUs (AMD EPYC, Intel Xeon).", "levels of the glass in our DFT code, once with HSE06 and twice with dielectric-dependent PBE0, 6 runs (108 atoms): 238 to 462 s each on 16 vCPUs (AMD EPYC).", "melt and quench of the insulator on the channel with PET-MAD, 10 runs (247 atoms): 612 to 2,354 s each on 16 vCPUs (AMD EPYC, Intel Xeon).", "r²SCAN relaxation of the stack in our DFT code, 10 runs (247 atoms): 289 to 484 s each on 16 vCPUs (AMD EPYC, Intel Xeon)."]}